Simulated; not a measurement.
{"formula": "Co6Ge2B", "space_group": "Amm2", "property": "electric field gradients and quadrupole couplings", "method": {"name": "r²SCAN", "program": "dft", "known_error": "In our tests on 74 crystals, none a known magnet or with a U, 83 quadrupole couplings lay typically 10% from the measured ones, but small ones can be far off, and in four salts with nearly degenerate d orbitals Fe's Mössbauer splittings were mostly 1.6 to 3 times too large."}, "notes": ["The gradients are for atoms at rest. Vzz is the tensor's principal value of largest size. A coupling is the size of eQVzz/h, for the isotope's tabulated quadrupole moment Q (Stone, IAEA, INDC(NDS)-0833, 2021). A site's number counts its element's sites in the structure's order.", "The gradients are those of the magnetic state, whose order, uneven filling of the orbitals or slight distortion can give a site a gradient or an asymmetry that the structure's symmetry forbids. Where it makes a site's atoms differ, the largest is given. An NQR line leaves out the hyperfine field of that order, which would split it.", "The remaining notes are on the crystal's structure and ground state.", "r²SCAN puts the magnetic metals Cr, Fe and Co too low in energy beside many of their compounds, so one that has been made can seem unstable, most of all where that element is among its competing phases.", "r²SCAN can give a metal moments that are too large, or that the real one lacks, and can choose the wrong order."], "caution": "Some of these results are doubtful; see the notes after them.", "values": {"sites": {"Co1": {"Vzz_1e21_V_per_m2": -2.66, "asymmetry": 0.98, "isotope": "59Co", "quadrupole_coupling_size_MHz": 27.0, "highest_NQR_line_MHz": 5.2}, "Co2": {"Vzz_1e21_V_per_m2": 3.41, "asymmetry": 0.19, "isotope": "59Co", "quadrupole_coupling_size_MHz": 34.6, "highest_NQR_line_MHz": 7.4}, "Co3": {"Vzz_1e21_V_per_m2": 1.8, "asymmetry": 0.83, "isotope": "59Co", "quadrupole_coupling_size_MHz": 18.3, "highest_NQR_line_MHz": 3.63}, "Co4": {"Vzz_1e21_V_per_m2": 5.15, "asymmetry": 0.34, "isotope": "59Co", "quadrupole_coupling_size_MHz": 52.3, "highest_NQR_line_MHz": 11.1}, "Ge": {"Vzz_1e21_V_per_m2": 8.38, "asymmetry": 0.43, "isotope": "73Ge", "quadrupole_coupling_size_MHz": 39.7, "highest_NQR_line_MHz": 6.52}, "B": {"Vzz_1e21_V_per_m2": -0.24, "asymmetry": 0.68, "Vzz_axis": "along a", "isotope": "11B", "quadrupole_coupling_size_MHz": 0.239, "highest_NQR_line_MHz": 0.128}}}, "structure": {"cell": {"a": 2.784, "b": 11.089, "c": 6.23}, "sites": [["Co", "2a", 0, 0, 0], ["Co", "2b", 0.5, 0, 0.3575], ["Co", "4d", 0, 0.1171, 0.6361], ["Co", "4e", 0.5, 0.1836, 0.9554], ["Ge", "4d", 0, 0.1739, 0.2664], ["B", "2b", 0.5, 0, 0.7532]], "relaxed_in": "r²SCAN", "starting_structure": "a calculated one from the Open Quantum Materials Database"}, "ground_state": {"method": "r²SCAN", "program": "dft", "energy_above_hull_meV_per_atom": 84, "magnetic_order": "antiferromagnetic"}, "notes_on_the_results": {"notes": ["By Löwdin's projections, B's p orbital along the axis of Vzz holds 0.93 electrons, and the two across it 0.99 each on average. These counts move charge from anions to cations, so they compare only between sites with like neighbours, and to about 0.03 electron. In our tests an imbalance of under 0.2 electron followed the gradient poorly.", "At Co1, Co2, Co3, Co4 and Ge, a coarser mesh of k-points may change the gradient by up to a quarter, or by 0.04 × 10²¹ V/m² where it is small.", "Where the asymmetry is near 1, Vzz's sign and axis say little.", "The remaining notes are on the crystal's structure and ground state.", "The crystal's relaxation began in space group P-62m with 9 atoms in the primitive cell, and didn't keep that symmetry."]}, "run_times": {"this_property": ["r²SCAN single point with electric field gradients, 2 runs (18 atoms, spin-polarised): 2.5 min (468 k-points) and 4.7 min (896 k-points) on 16 vCPUs (AMD EPYC).", "r²SCAN single point (18 atoms, 576 k-points, spin-polarised): 4.0 min on 16 vCPUs (AMD EPYC).", "Together these used 3.0 vCPU-hours."]}}